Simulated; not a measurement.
{"material": "amorphous Tm₂O₃ on monolayer MoS₂", "family": "amorphous insulators on monolayer channels", "design": {"channel": "MoS2", "host": "Tm", "guest": null, "share": 0.3, "nitrogen": 0}, "what": "one periodic stack of amorphous Tm₂O₃ and monolayer MoS₂, with two interfaces", "formula": "Mo12Tm44H8O70S24", "method": "A stack is periodic, with one perfect trigonal prismatic sheet of 12 formula units between the two faces of a film of the insulator. The film was melted and quenched alone by the learned potential PET-MAD, with every mass set to 25 u, and four hydrogens on each face, which extra anions balance (two H₂O in an oxide). Restraints kept it within 21 Å, the anions apart, and each hydrogen on an anion near its face. That potential, with D3's dispersion, laid the sheet on the film and set the stack's height. Then r²SCAN+rVV10 relaxed its atoms for up to about eight steps at Γ, and r²SCAN at one other k-point lined up the sheet and the film's middle by the potentials at their atoms. The insulator's edges are medians over 6 cells of the glass alone, which PET-MAD quenched and r²SCAN relaxed. They are from PBE0 with 1/ε∞ of exact exchange, in one snapshot of PET-MAD's zero-point and 300 K vibrations. The sheet is cut from the 2H crystal, as r²SCAN+rVV10 relaxes that. Its edges are the free sheet's in HSE06, each moved as spin–orbit coupling moves r²SCAN's. The code is our DFT code, but for the crystal, the spin–orbit shifts and the glass's ε∞, which are VASP's.", "check_against_measurements": {"summary": "This method failed its check, against 20 barriers for holes by photoemission on MoS₂ and WS₂ of one or more layers. A change of insulator was 1.31 eV off (root mean square), where 0.5 was allowed and predicting no change gives 1.28. The values were 1.0 eV off, and the worst, one each of TiO₂ and ZnO, 2.5 eV. Three changes of channel on silica were 0.95 eV off, against 0.57. Six conduction edges by internal photoemission were from 0.4 eV too low to 1.4 eV too high. These figures are from before hydrogen was tethered to the anions in the melt. The channel's gap, which the barrier for electrons subtracts, is unchecked, as are the density, the permittivity and the bonds.", "properties": {}}, "known_limit": "Where our DFT code holds a lanthanide's 4f shell in the core, it uses pslibrary's PAW files with an added f projector. That projector was set by agreement with VASP, so a repeat in VASP isn't wholly independent.", "caveats": ["The barriers rest on the dipoles of the film's faces, which the potential and the assumed amount of hydrogen set, and the standard errors leave that out. The potential feels no long-range field, and nothing keeps a film unpolarised. So a stack's barriers are for the film's middle, between faces whose own can differ by 2 eV. An insulator that is grown on a sheet may meet it quite differently, and its screening of the sheet's gap isn't included.", "A stack has a gap if r²SCAN gives it over 0.3 eV at its one k-point. The others are averaged in, and the mean is unsound if they are the majority.", "The learned potential treated Tm as Lu. DFT has Tm with its 4f shell in the core, so the edges leave out any 4f levels.", "By our own rule, a cell is partly crystallised if its cations' strongest Bragg peak is over half a perfect crystal's. Glassy ones have 0.15 to 0.4 of it, and some lie between.", "The hybrid's gaps of these glasses can miss those of real films by about 2 eV either way. Silica's is 9.9 eV against a measured 8.9 (Afanas'ev and Stesmans, 2000).", "The quick quench leaves defects in some films, such as molecules of water, or silicon with under four anions."], "this_stack": {"electron_barrier_ev": 2.785, "hole_barrier_ev": 0.782, "r2scan_gap_at_one_k_point_ev": 1.337}, "mean_of_all_stacks": {"electron_barrier_ev": 3.193, "hole_barrier_ev": 0.374, "percent_with_a_gap": 100.0}, "partly_crystallised": false, "strongest_bragg_peak_of_the_cations": 0.381, "closest_pair_across_without_hydrogen": {"atoms": "S–O", "angstrom": 2.89}, "hydrogens_on_no_anion": 0, "oxygens_with_two_or_more_hydrogens": 0, "quench_ps": 14.7, "structure_from_learned_potential": {"lattice_angstrom": [[11.0, 0.0, 0.0], [-5.5, 9.526, 0.0], [0.0, 0.0, 25.625]], "sites_fractional": [["Mo", 0.167, 0.6708, 0.0483], ["S", 0.8342, 0.3378, 0.9885], ["S", 0.8353, 0.3375, 0.11], ["Mo", 0.3348, 0.0039, 0.0487], ["S", 0.9981, 0.6701, 0.9887], ["S", 0.0015, 0.6709, 0.11], ["Mo", 0.1672, 0.1717, 0.0482], ["S", 0.8367, 0.8424, 0.9907], ["S", 0.8339, 0.8392, 0.1099], ["Mo", 0.3334, 0.5048, 0.0472], ["S", 0.9996, 0.1714, 0.988], ["S", 0.0017, 0.1729, 0.1094], ["Mo", 0.5012, 0.8385, 0.0475], ["S", 0.166, 0.505, 0.9871], ["S", 0.1684, 0.5053, 0.1086], ["Mo", 0.4993, 0.3378, 0.0493], ["S", 0.1673, 0.0024, 0.9883], ["S", 0.1687, 0.0061, 0.1095], ["Mo", 0.6669, 0.6707, 0.0487], ["S", 0.3339, 0.3376, 0.9871], ["S", 0.3328, 0.3398, 0.1088], ["Mo", 0.8337, 0.0071, 0.0493], ["S", 0.5025, 0.6716, 0.9864], ["S", 0.4986, 0.6713, 0.1079], ["Mo", 0.6684, 0.1714, 0.0493], ["S", 0.3333, 0.8371, 0.9871], ["S", 0.3349, 0.8372, 0.1087], ["Mo", 0.8336, 0.5031, 0.0495], ["S", 0.5027, 0.1736, 0.9894], ["S", 0.5005, 0.1712, 0.1097], ["Mo", 0.0014, 0.8375, 0.0497], ["S", 0.6662, 0.5019, 0.9894], ["S", 0.6662, 0.5034, 0.1097], ["Mo", 0.0013, 0.3384, 0.0485], ["S", 0.6681, 0.0068, 0.9878], ["S", 0.6656, 0.0035, 0.1094], ["O", 0.9702, 0.317, 0.6924], ["Tm", 0.5715, 0.9652, 0.8392], ["Tm", 0.7068, 0.6875, 0.5156], ["O", 0.3612, 0.6973, 0.6094], ["Tm", 0.4757, 0.5725, 0.6282], ["Tm", 0.0207, 0.3495, 0.7807], ["O", 0.9612, 0.5169, 0.7859], ["Tm", 0.3673, 0.042, 0.7393], ["O", 0.1129, 0.2977, 0.3672], ["O", 0.5042, 0.6405, 0.7048], ["Tm", 0.0034, 0.8647, 0.358], ["O", 0.6696, 0.6549, 0.2175], ["O", 0.8979, 0.8755, 0.5219], ["O", 0.1598, 0.2724, 0.7637], ["O", 0.3946, 0.056, 0.6022], ["Tm", 0.6284, 0.1436, 0.3725], ["O", 0.2016, 0.039, 0.6889], ["Tm", 0.8428, 0.2392, 0.6098], ["O", 0.7074, 0.8999, 0.8691], ["Tm", 0.2846, 0.5012, 0.3484], ["Tm", 0.0004, 0.8561, 0.7186], ["O", 0.0842, 0.7319, 0.8683], ["Tm", 0.0178, 0.5669, 0.5438], ["Tm", 0.0071, 0.0909, 0.4895], ["O", 0.3955, 0.5182, 0.4154], ["Tm", 0.4911, 0.9273, 0.6175], ["O", 0.8115, 0.5677, 0.5445], ["O", 0.7293, 0.7324, 0.3764], ["O", 0.4823, 0.284, 0.5277], ["O", 0.4923, 0.9257, 0.5327], ["Tm", 0.078, 0.865, 0.4825], ["O", 0.4204, 0.7426, 0.8295], ["O", 0.367, 0.7208, 0.3668], ["O", 0.1654, 0.4428, 0.843], ["O", 0.4837, 0.4577, 0.8241], ["O", 0.8175, 0.2201, 0.3252], ["O", 0.6544, 0.3887, 0.7595], ["O", 0.594, 0.4663, 0.6461], ["Tm", 0.8456, 0.9444, 0.605], ["Tm", 0.6865, 0.0254, 0.4821], ["O", 0.9793, 0.7116, 0.4209], ["O", 0.4391, 0.0463, 0.8776], ["O", 0.4053, 0.5106, 0.5431], ["O", 0.0579, 0.4078, 0.5815], ["Tm", 0.2058, 0.7368, 0.4008], ["O", 0.5656, 0.1137, 0.7821], ["O", 0.1285, 0.1134, 0.8745], ["O", 0.6932, 0.2525, 0.6685], ["O", 0.2568, 0.8633, 0.7825], ["O", 0.6295, 0.5089, 0.4623], ["O", 0.7627, 0.6698, 0.8963], ["O", 0.2095, 0.5922, 0.7373], ["Tm", 0.1901, 0.3272, 0.5715], ["Tm", 0.8801, 0.638, 0.834], ["Tm", 0.7382, 0.7221, 0.2901], ["O", 0.7135, 0.0194, 0.6404], ["O", 0.2607, 0.3981, 0.6486], ["Tm", 0.8368, 0.4454, 0.7147], ["Tm", 0.5555, 0.2739, 0.61], ["O", 0.1257, 0.7932, 0.554], ["Tm", 0.8415, 0.9513, 0.8008], ["O", 0.958, 0.5422, 0.6386], ["O", 0.1982, 0.0675, 0.5219], ["Tm", 0.0602, 0.3902, 0.4414], ["O", 0.6799, 0.7254, 0.5951], ["Tm", 0.552, 0.2776, 0.826], ["Tm", 0.4028, 0.0577, 0.5094], ["Tm", 0.6999, 0.3611, 0.4921], ["Tm", 0.6106, 0.5494, 0.7432], ["O", 0.7005, 0.2572, 0.5625], ["Tm", 0.1455, 0.5176, 0.6604], ["Tm", 0.1895, 0.9536, 0.8469], ["O", 0.8979, 0.9375, 0.3094], ["O", 0.5906, 0.1484, 0.458], ["Tm", 0.4005, 0.3922, 0.4763], ["Tm", 0.5561, 0.751, 0.3984], ["O", 0.9222, 0.9945, 0.7148], ["Tm", 0.2626, 0.3137, 0.8329], ["O", 0.7409, 0.4188, 0.8691], ["Tm", 0.3848, 0.6993, 0.5222], ["O", 0.8432, 0.0889, 0.5458], ["O", 0.0813, 0.5208, 0.3689], ["O", 0.8972, 0.166, 0.4429], ["O", 0.9124, 0.4252, 0.4819], ["O", 0.1726, 0.3068, 0.4886], ["Tm", 0.4279, 0.7552, 0.7417], ["Tm", 0.77, 0.5758, 0.3981], ["O", 0.1899, 0.8677, 0.3391], ["O", 0.3311, 0.1549, 0.8026], ["Tm", 0.1146, 0.1845, 0.6911], ["Tm", 0.914, 0.1095, 0.3611], ["Tm", 0.7005, 0.0893, 0.7237], ["Tm", 0.8937, 0.4384, 0.3277], ["O", 0.9972, 0.8728, 0.802], ["O", 0.9616, 0.8414, 0.6338], ["O", 0.6661, 0.9763, 0.396], ["O", 0.7217, 0.7083, 0.797], ["O", 0.2768, 0.9116, 0.4524], ["O", 0.8295, 0.6387, 0.7111], ["O", 0.4926, 0.5882, 0.3049], ["Tm", 0.186, 0.6472, 0.8227], ["Tm", 0.5864, 0.6761, 0.8598], ["O", 0.8423, 0.1536, 0.7927], ["Tm", 0.1653, 0.9767, 0.6004], ["O", 0.1934, 0.6096, 0.4818], ["O", 0.0692, 0.125, 0.6064], ["O", 0.8555, 0.6218, 0.3172], ["O", 0.027, 0.9958, 0.4207], ["O", 0.4535, 0.0802, 0.3255], ["O", 0.5878, 0.7796, 0.4812], ["O", 0.6379, 0.9038, 0.7666], ["O", 0.7372, 0.3734, 0.3842], ["Tm", 0.8155, 0.6276, 0.6245], ["O", 0.4603, 0.9356, 0.6978], ["H", 0.4885, 0.579, 0.2671], ["H", 0.6507, 0.6425, 0.1811], ["H", 0.2868, 0.9461, 0.3324], ["H", 0.4524, 0.095, 0.2888], ["H", 0.4424, 0.0526, 0.9152], ["H", 0.8131, 0.7508, 0.9185], ["H", 0.7396, 0.4314, 0.9062], ["H", 0.081, 0.1102, 0.9065]]}, "structure_after_r2scan": {"lattice_angstrom": [[11.0, 0.0, 0.0], [-5.5, 9.526, 0.0], [0.0, 0.0, 25.625]], "sites_fractional": [["Mo", 0.1441, 0.6744, 0.051], ["S", 0.811, 0.3411, 0.9908], ["S", 0.8124, 0.3412, 0.1126], ["Mo", 0.3115, 0.0075, 0.0519], ["S", 0.9762, 0.6738, 0.9906], ["S", 0.9783, 0.6738, 0.1128], ["Mo", 0.1445, 0.1742, 0.0513], ["S", 0.8129, 0.844, 0.9918], ["S", 0.8117, 0.8426, 0.1125], ["Mo", 0.3106, 0.5077, 0.0502], ["S", 0.9782, 0.1745, 0.9901], ["S", 0.9786, 0.1755, 0.1123], ["Mo", 0.4781, 0.842, 0.0503], ["S", 0.1437, 0.5082, 0.9894], ["S", 0.1452, 0.5083, 0.1117], ["Mo", 0.4774, 0.3416, 0.0524], ["S", 0.1443, 0.0053, 0.9914], ["S", 0.1449, 0.0081, 0.1128], ["Mo", 0.6456, 0.6751, 0.0513], ["S", 0.3115, 0.3404, 0.9901], ["S", 0.3098, 0.3422, 0.1123], ["Mo", 0.8116, 0.0091, 0.0516], ["S", 0.4796, 0.6747, 0.9891], ["S", 0.4763, 0.6746, 0.1107], ["Mo", 0.6448, 0.1748, 0.052], ["S", 0.3104, 0.8416, 0.9899], ["S", 0.3117, 0.8402, 0.112], ["Mo", 0.8109, 0.5076, 0.0519], ["S", 0.4783, 0.1763, 0.9917], ["S", 0.4779, 0.1745, 0.1131], ["Mo", 0.9777, 0.8405, 0.0522], ["S", 0.6431, 0.5063, 0.9914], ["S", 0.6447, 0.5088, 0.113], ["Mo", 0.9785, 0.3417, 0.051], ["S", 0.6456, 0.0101, 0.99], ["S", 0.6435, 0.0067, 0.1123], ["O", 0.9732, 0.3114, 0.6965], ["Tm", 0.5952, 0.9768, 0.8369], ["Tm", 0.7086, 0.679, 0.5158], ["O", 0.3684, 0.6923, 0.6095], ["Tm", 0.4833, 0.5687, 0.6282], ["Tm", 0.0167, 0.3381, 0.7851], ["O", 0.9667, 0.5124, 0.7889], ["Tm", 0.379, 0.0475, 0.7343], ["O", 0.1142, 0.2921, 0.366], ["O", 0.5093, 0.6333, 0.7052], ["Tm", 0.0139, 0.8651, 0.3571], ["O", 0.6688, 0.706, 0.2128], ["O", 0.9023, 0.8683, 0.5229], ["O", 0.1441, 0.2486, 0.768], ["O", 0.4019, 0.055, 0.6024], ["Tm", 0.6331, 0.1383, 0.3711], ["O", 0.2115, 0.047, 0.6869], ["Tm", 0.8479, 0.2333, 0.6056], ["O", 0.7178, 0.8959, 0.8689], ["Tm", 0.2873, 0.496, 0.3477], ["Tm", 0.0227, 0.857, 0.7203], ["O", 0.0969, 0.7361, 0.8674], ["Tm", 0.0255, 0.5627, 0.5448], ["Tm", 0.0107, 0.0861, 0.49], ["O", 0.3994, 0.5128, 0.4142], ["Tm", 0.5, 0.9261, 0.6153], ["O", 0.8138, 0.557, 0.5449], ["O", 0.7483, 0.737, 0.3721], ["O", 0.4903, 0.2822, 0.5263], ["O", 0.4945, 0.9179, 0.5309], ["Tm", 0.0798, 0.8579, 0.4825], ["O", 0.4302, 0.7508, 0.8275], ["O", 0.3721, 0.7159, 0.3663], ["O", 0.1772, 0.4441, 0.8429], ["O", 0.4944, 0.4564, 0.8227], ["O", 0.8212, 0.2124, 0.3239], ["O", 0.6662, 0.3869, 0.7586], ["O", 0.6053, 0.4661, 0.6487], ["Tm", 0.8523, 0.9392, 0.6061], ["Tm", 0.6902, 0.018, 0.4807], ["O", 0.9868, 0.7073, 0.4186], ["O", 0.4545, 0.0519, 0.8757], ["O", 0.4188, 0.5086, 0.5421], ["O", 0.0674, 0.4027, 0.5819], ["Tm", 0.2113, 0.7326, 0.4008], ["O", 0.5717, 0.1119, 0.7794], ["O", 0.1645, 0.1231, 0.8807], ["O", 0.7016, 0.2512, 0.6661], ["O", 0.2401, 0.8636, 0.7726], ["O", 0.6364, 0.5057, 0.4594], ["O", 0.7684, 0.6735, 0.8989], ["O", 0.2172, 0.5904, 0.7372], ["Tm", 0.2, 0.3227, 0.5707], ["Tm", 0.8886, 0.6396, 0.8339], ["Tm", 0.7514, 0.724, 0.2869], ["O", 0.7217, 0.0173, 0.6396], ["O", 0.2669, 0.3931, 0.6491], ["Tm", 0.8485, 0.442, 0.7142], ["Tm", 0.5651, 0.2738, 0.6077], ["O", 0.133, 0.7911, 0.5541], ["Tm", 0.8492, 0.9476, 0.7974], ["O", 0.9664, 0.5358, 0.6375], ["O", 0.2023, 0.0656, 0.5207], ["Tm", 0.0642, 0.3851, 0.4409], ["O", 0.6886, 0.7202, 0.5961], ["Tm", 0.5618, 0.2771, 0.8246], ["Tm", 0.4086, 0.0531, 0.5083], ["Tm", 0.7072, 0.3555, 0.4887], ["Tm", 0.6251, 0.5492, 0.7412], ["O", 0.6972, 0.2376, 0.5591], ["Tm", 0.1541, 0.5135, 0.6605], ["Tm", 0.201, 0.9558, 0.8434], ["O", 0.9128, 0.9364, 0.3058], ["O", 0.5931, 0.1405, 0.4559], ["Tm", 0.4054, 0.3846, 0.4743], ["Tm", 0.5653, 0.7442, 0.3941], ["O", 0.9294, 0.9889, 0.7141], ["Tm", 0.2729, 0.3119, 0.8315], ["O", 0.7429, 0.4255, 0.8719], ["Tm", 0.3906, 0.6922, 0.5201], ["O", 0.846, 0.0804, 0.5452], ["O", 0.0897, 0.517, 0.3686], ["O", 0.9015, 0.1619, 0.4423], ["O", 0.9194, 0.4164, 0.4851], ["O", 0.1785, 0.3051, 0.4877], ["Tm", 0.4381, 0.7552, 0.7397], ["Tm", 0.7775, 0.5721, 0.3947], ["O", 0.1987, 0.8621, 0.337], ["O", 0.3429, 0.1576, 0.8002], ["Tm", 0.1169, 0.1834, 0.6912], ["Tm", 0.9164, 0.1003, 0.361], ["Tm", 0.7095, 0.0886, 0.7208], ["Tm", 0.9029, 0.4298, 0.3263], ["O", 0.0028, 0.8753, 0.8044], ["O", 0.9731, 0.8394, 0.6356], ["O", 0.6738, 0.9715, 0.3938], ["O", 0.7308, 0.7076, 0.7972], ["O", 0.2791, 0.91, 0.4512], ["O", 0.8471, 0.639, 0.7129], ["O", 0.5098, 0.603, 0.308], ["Tm", 0.1938, 0.6459, 0.8202], ["Tm", 0.5885, 0.6738, 0.8566], ["O", 0.8336, 0.1447, 0.7985], ["Tm", 0.1724, 0.9771, 0.5996], ["O", 0.1977, 0.6065, 0.4805], ["O", 0.0733, 0.1213, 0.606], ["O", 0.8532, 0.6053, 0.3121], ["O", 0.0262, 0.9898, 0.4201], ["O", 0.4598, 0.091, 0.3239], ["O", 0.5949, 0.7754, 0.4787], ["O", 0.6474, 0.9012, 0.7641], ["O", 0.7527, 0.3683, 0.3864], ["Tm", 0.8268, 0.6265, 0.625], ["O", 0.4718, 0.9364, 0.6962], ["H", 0.4981, 0.6259, 0.2724], ["H", 0.6047, 0.6927, 0.1853], ["H", 0.294, 0.9414, 0.3302], ["H", 0.4524, 0.1104, 0.288], ["H", 0.4542, 0.0546, 0.9133], ["H", 0.816, 0.7721, 0.9078], ["H", 0.7298, 0.4528, 0.9062], ["H", 0.0982, 0.1117, 0.9074]]}, "definitions": "The barrier for holes is the channel's valence edge less the insulator's, and that for electrons is the insulator's conduction edge less the channel's. By our own rule, the glass's valence edge passes over one filled level for every 20 anions, which in oxides usually puts it 0.2 to 0.7 eV under the highest, and with nitrogen can put it further. Its conduction edge passes over up to as many empty levels that are spread over fewer than ten atoms.", "run_times": ["r²SCAN and HSE06 on the channel in our DFT code, 2 runs (3 to 12 atoms): 8 to 30 s each on 16 vCPUs (AMD EPYC, Intel Xeon).", "melt, quench and vibrations of the glass with PET-MAD, 6 runs (100 atoms): 1,040 to 2,305 s each on 4 vCPUs (AMD EPYC, Intel Xeon).", "r²SCAN relaxation of the glass in our DFT code, 6 runs (100 atoms): 101 to 878 s each on 16 vCPUs (AMD EPYC, Intel Xeon).", "levels of the glass in our DFT code, once with HSE06 and twice with dielectric-dependent PBE0, 6 runs (100 atoms): 205 to 472 s each on 16 vCPUs (AMD EPYC, Intel Xeon).", "melt and quench of the film with PET-MAD, 16 runs (122 atoms): 722 to 2,474 s each on 4 vCPUs (AMD EPYC, Intel Xeon).", "relaxation of the sheet on the film with PET-MAD and D3, 16 runs (158 atoms): 366 to 921 s each on 4 vCPUs (AMD EPYC).", "r²SCAN+rVV10 relaxation of the stack in our DFT code, 16 runs (158 atoms): 73 to 253 s each on 16 vCPUs (AMD EPYC, Intel Xeon)."]}